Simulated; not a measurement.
{"formula": "AgZnF3", "space_group": "Pm-3m", "property": "orbital make-up of the electronic states", "method": {"name": "r²SCAN, with Löwdin's projections of the states", "program": "our DFT code", "known_error": "In our tests on 61 crystals, our DFT code and VASP agreed within 0.05 eV on a centre and 1 point on a share nine times in ten, but another choice of orbitals often changes a share by 10 to 60% of itself, and typically moves a centre by 0.1 eV, or by 0.3 for an early metal's d and 0.7 for a metal's p."}, "notes": ["Our DFT code projects the states on free atoms' orbitals, made orthogonal by Löwdin's method, and our own script averages over energy, so counts and shares are approximate.", "A shell's centre is the mean energy of the middle 80% of its filled states, over all its element's atoms, and its marks are the means around their 10% and 90% points. Its count includes its share of the bonds, so a formally empty shell has one too.", "What a shell has below the lowest energy that is counted, as in the 2s bands of N, O and F, is left out, so its count can be short.", "In our tests against measurement (in arXiv:1505.05245 and arXiv:2007.11150), r²SCAN put the d states of Zn and Cd 1.6 to 3.2 eV too high.", "Energies are from the valence-band top, and states are counted down to −12 eV, or −17 for Zn 3d. A shell may have gaps between its marks, so its centre is a mean and needn't be a level. Weight in a distant band can pull a mark far out, and the centre too.", "The shares of the highest filled and the lowest empty state are means over any states that are degenerate with them. Those within 0.3 eV can differ, since a flatter band nearby can outweigh that state.", "The remaining notes are on the crystal's structure and ground state.", "A real form can lie above another if it is made at high pressure or temperature. DFT can also misrank two forms, as r²SCAN puts rutile above anatase, and hcp Co above bcc.", "r²SCAN puts Cu's and Ag's filled d levels too high, so such a compound's gap is typically 1 to 2 eV too narrow, and can close."], "caution": "Some of these results are doubtful; see the notes after them.", "values": {"filled_shells": {"Ag 4d": {"electrons_per_atom": 10.0, "centre_eV": -0.73, "lower_mark_eV": -1.8, "upper_mark_eV": -0.5}, "Zn 3d": {"electrons_per_atom": 9.9, "centre_eV": -3.27, "lower_mark_eV": -5.3, "upper_mark_eV": -1.4}, "F 2p": {"electrons_per_atom": 5.8, "centre_eV": -3.31, "lower_mark_eV": -5.5, "upper_mark_eV": -1.2}}, "shares_within_0.3_eV_of_the_valence_band_top_percent": {"F 2p": 53, "Zn 3d": 44, "Ag 4d": 2, "the rest": 1}, "shares_within_0.3_eV_of_the_conduction_band_bottom_percent": {"F 2p": 3, "the rest": 97}, "shares_of_the_highest_filled_state_percent": {"F 2p": 55, "Zn 3d": 45}, "shares_of_the_lowest_empty_state_percent": {"the rest": 100}}, "structure": {"cell": {"a": 3.984}, "sites": [["Ag", "1a", 0, 0, 0], ["Zn", "1b", 0.5, 0.5, 0.5], ["F", "3c", 0, 0.5, 0.5]], "relaxed_in": "r²SCAN", "starting_structure": "a calculated one from the Materials Project"}, "ground_state": {"method": "r²SCAN", "program": "our DFT code", "energy_above_hull_meV_per_atom": 33, "magnetic_order": "none"}, "notes_on_the_results": {"notes": ["The rest of the states lies in shells that aren't named, such as most elements' outer s, or in no orbital, as between the atoms. At the conduction-band bottom it is so large that the named shells are a poor description. Most metals' empty p shells aren't projected on, so their neighbours' counts and shares take in part of that weight.", "The remaining notes are on the crystal's structure and ground state.", "The crystal lies 33 meV per atom above another structure of this formula, one built by analogy in space group R-3c."]}, "run_times": {"this_property": ["Our DFT code, r²SCAN single point with density of states (5 atoms, 7×7×7 k-mesh, 14×14×14 k-mesh for the density of states): 3 s on 4 vCPUs (AMD EPYC)."]}}